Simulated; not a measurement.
{"property": "core-level binding energies and their shifts (XPS)", "surface": "bare Ir(111)", "species": "AlHMe2 (hydridodimethylaluminium), adsorbed whole. 1 of its H is bonded to 1 Ir of the surface.", "series": ["Core levels after adsorption of compounds of Al on bare Ir(111), changing the ligands", "Core levels after adsorption of AlHMe2 on the close-packed faces of bare metals, changing the metal"], "slab": "The slab was cut from the bulk crystal, with 4 atomic layers. The lowest 2 are held at the bulk's places. Here its cell has 64 Ir, Al, 7 H and 2 C in all, on 1.02 nm², which makes 0.98 of the added species per nm².", "definition": "A binding energy is the energy that takes one electron out of that atom's core shell, with the other electrons relaxed and the nuclei held, as in the main line of an X-ray photoelectron spectrum (XPS). It counts from the Fermi level. For a shift from a gas, the clean face's work function is added. A shift is this line less the other, so that a positive one is a higher binding energy. Its initial-state part is the change in the depth of the shell's Kohn–Sham level without a hole, and its final-state part is the rest, which is negative where the hole is better screened. Satellites, multiplets and vibrations are left out.", "method": "Plane-wave PAW DFT in VASP 6.6.1, in r²SCAN, RPBE and PBEsol, all on that one structure, with a cutoff of 450 eV, real-space projectors, Gaussian smearing of 0.15 eV, a shifted 3×3 mesh, and the Coulomb kernel cut off across the vacuum. The PAW files are Ir, Al_GW, H and C. Each energy is the difference of two self-consistent total energies, with and without the hole (ΔSCF). The hole is spherical and has no spin, and the rest of the core is frozen. The runs have no spin. The electron goes to the Fermi level. Our own classical correction, for a charge and its mirror image with the calculated dipole, takes out the repulsion of the hole's periodic images. Charges are Bader's, from critic2, and count the hole's own. They're only a rough guide to a shift, since a hole makes its atom's basin swell, and the border between two atoms of one element moves easily. So a species' gain of Bader electrons overstates what the hole draws from the slab, most of all where its atom is bonded to the surface. A bond here is a distance within about 0.4 Å of the sum of two covalent radii.", "scale": "The calculation gives only differences, so each functional is made to match one measured line of each element, which no shift depends on: Al 2p3/2 at 72.7 eV from the Fermi level in aluminium (as given by Preobrajenski et al., 2021); C 1s at 290.84 eV in CH4 gas (as given by Wang and Chong, 2025); Ir 4f7/2 at 60.8 eV from the Fermi level in iridium (as given by the X-Ray Data Booklet).", "known_errors": "Our lab check was on faces of metals, clean and with atoms or small molecules. r²SCAN missed 19 measured shifts of the substrate's own top atoms by 0.07 eV on average, or 20% of their mean size (RPBE by 0.06 eV and PBEsol by 0.06 eV), and by 0.1 at most, and had the right sign in 15 of the 15 of 0.2 eV or more. It missed 34 binding energies by 0.20 eV on average, or 0.05% (RPBE by 0.26 eV and PBEsol by 0.27 eV), and by 0.7 at most. In a change of those from one species or surface to another it missed by 0.29 eV, or 23% of the changes' mean size. That met our own marks. It had no case like this one, with such a species on this sort of substrate, so these values' errors may be larger. The scale of Al is set in a metallic crystal, and carries over to other materials less well. On such scales r²SCAN's binding energies of gases were off from measurements by -0.1 to +0.1 eV for Sn, -1.2 to -0.3 eV for Ti, -1.1 to -0.3 eV for Cr, +0.3 to +0.4 eV for Fe and +0.2 to +0.9 eV for Co (at most 0.3%), and no other element was tested. A distance between such a line and another element's has that error too, and shifts between like compounds should be surer. On the molecules by which we chose the PAW files, r²SCAN's shifts differed on average from those of all-electron PySCF, whose whole core relaxes, by 0.15 eV for Al (6%; 6 molecules; 0.09 eV in the final-state part alone) and 0.05 eV for C (1%; 10 molecules; 0.03 eV in the final-state part alone). No all-electron calculation has tested the frozen core of Ir. In tests on Al, Cu or Ru, a line moved by 0.02 eV on average and 0.07 at most with the holes twice as far apart, at the same coverage (6 holes, in PBEsol); by 0.01 eV on average and 0.02 at most with a finer k-mesh (6 holes, in PBEsol); by 0.04 eV on average and 0.14 at most with a cutoff of 600 eV and exact projectors (6 holes, in r²SCAN). At the top of a tall species the holes' distance moved one by 0.11 eV. No thicker slab of a metal was tested. No shift of a surface species from a free molecule was checked against measurements, and such a one also has the error of the face's vacuum level. The lines are for this coverage, and include the field of the species in the other cells. In three PBEsol tests outside metals, a quarter of the coverage moved a line by 0.14 to 0.37 eV, or 14 to 27% of the species' change to the vacuum level. A line also depends on its structure: bonds 0.02 Å shorter moved one molecule's Hf 4f by 0.22 eV.", "substrate": {"about": "Its own lines are of a hole in a supercell of 64 atoms of the bulk crystal, at the slab's calculated lattice. The scales' crystals have lattices of their own, so even a pure metal's line can differ a little from the one that sets its scale.", "binding_energy_eV": {"Ir 4f7/2": {"r²SCAN": 60.81, "RPBE": 60.81, "PBEsol": 60.81}}, "clean_face's_work_function_eV": {"r²SCAN": 5.56, "RPBE": 5.35, "PBEsol": 5.64}, "work_function_with_the_species_in_r²SCAN_eV": 4.92}, "lines": [{"line": "Al 2p3/2", "atom": "Al1", "which_is": "Al in AlHMe2, bonded to H and 2 C", "atoms_like_it_with_itself": 1, "bond_lengths_ang": {"H": [1.58], "C": [1.94, 1.98]}, "height_over_the_clean_face's_outermost_heavy_atom_ang": 4.2, "doubt": "The hole draws much of an electron from the slab, although it lies over 4 Å above the surface. That state may be weak in a spectrum, whose main line would then lie higher.", "binding_energy_eV": {"r²SCAN": 73.28, "RPBE": 73.24, "PBEsol": 73.16}, "shifts": [{"from": "free AlHMe2's Al bonded to H and 2 C", "eV": {"r²SCAN": -0.96, "RPBE": -1.16, "PBEsol": -0.97}, "initial-state_part_in_r²SCAN_eV": 1.41, "final-state_part_in_r²SCAN_eV": -2.37}], "in_r²SCAN": {"bader_charge_without_and_with_the_hole_e": [2.21, 1.88], "species'_gain_of_bader_electrons_with_the_hole": 0.76, "correction_for_the_hole's_images_already_included_eV": -0.03}}, {"line": "C 1s", "atom": "C2", "which_is": "C in AlHMe2, bonded to 3 H and Al", "atoms_like_it_with_itself": 1, "bond_lengths_ang": {"H": [1.09, 1.1, 1.1], "Al": [1.94]}, "height_over_the_clean_face's_outermost_heavy_atom_ang": 3.7, "binding_energy_eV": {"r²SCAN": 283.23, "RPBE": 283.35, "PBEsol": 283.25}, "shifts": [{"from": "free AlHMe2's C bonded to 3 H and Al", "eV": {"r²SCAN": -0.86, "RPBE": -0.94, "PBEsol": -0.86}, "initial-state_part_in_r²SCAN_eV": 0.94, "final-state_part_in_r²SCAN_eV": -1.8}], "in_r²SCAN": {"bader_charge_without_and_with_the_hole_e": [-0.81, -1.41], "species'_gain_of_bader_electrons_with_the_hole": 0.32, "correction_for_the_hole's_images_already_included_eV": -0.2}}, {"line": "C 1s", "atom": "C3", "which_is": "C in AlHMe2, bonded to 3 H and Al", "atoms_like_it_with_itself": 1, "bond_lengths_ang": {"H": [1.09, 1.09, 1.13], "Al": [1.98]}, "height_over_the_clean_face's_outermost_heavy_atom_ang": 2.7, "binding_energy_eV": {"r²SCAN": 283.01, "RPBE": 283.08, "PBEsol": 283.06}, "shifts": [{"from": "free AlHMe2's C bonded to 3 H and Al", "eV": {"r²SCAN": -1.09, "RPBE": -1.22, "PBEsol": -1.05}, "initial-state_part_in_r²SCAN_eV": 1.93, "final-state_part_in_r²SCAN_eV": -3.02}], "in_r²SCAN": {"bader_charge_without_and_with_the_hole_e": [-0.76, -1.48], "species'_gain_of_bader_electrons_with_the_hole": 0.41, "correction_for_the_hole's_images_already_included_eV": -0.05}}, {"line": "Ir 4f7/2", "atom": "Ir4", "which_is": "surface Ir bonded to H and 9 Ir", "atoms_like_it_with_itself": 1, "bond_lengths_ang": {"H": [1.99], "Ir": "2.70 to 2.74"}, "height_over_the_clean_face's_outermost_heavy_atom_ang": 0.1, "binding_energy_eV": {"r²SCAN": 60.51, "RPBE": 60.5, "PBEsol": 60.52}, "shifts": [{"from": "the substrate's own line", "eV": {"r²SCAN": -0.3, "RPBE": -0.3, "PBEsol": -0.28}, "initial-state_part_in_r²SCAN_eV": -0.32, "final-state_part_in_r²SCAN_eV": 0.02}], "in_r²SCAN": {"bader_charge_without_and_with_the_hole_e": [0.0, -0.15], "correction_for_the_hole's_images_already_included_eV": 0.0}}], "agreement_of_the_functionals": {"shifts_whose_sign_they_agree_on": 4, "shifts_whose_sign_they_disagree_on": 0, "their_mean_span": "0.12 eV, or 15% of the shifts' mean size"}, "clean_face's_top_atoms'_binding_energies_in_r²SCAN_eV": ["Ir bonded to 9 Ir, 0.0 Å deep: 60.34", "Ir bonded to 12 Ir, 2.2 Å deep: 60.96"], "structure": {"about": "In Å, with z along the outward normal. The atoms with lines are numbered, and the rest of the species and the slab's nearest atoms follow.", "cell_ang": [[10.844, 0.0, 0.0], [-5.422, 9.391, 0.0], [0.0, 0.0, 23.0]], "atoms": ["Al1 0.00 0.00 0.00", "C2 1.00 1.60 -0.43", "C3 -1.04 -0.85 -1.46", "Ir4 -0.94 -0.85 -4.11", "H -0.05 -0.68 1.43", "H 1.27 2.20 0.45", "H 0.46 2.25 -1.13", "H 1.94 1.33 -0.94", "H -0.26 -0.67 -2.25", "H -1.28 -1.90 -1.34", "H -1.94 -0.25 -1.61", "Ir -0.94 -2.40 -6.32", "Ir -2.29 -0.06 -6.32", "Ir 0.41 -0.06 -6.32", "Ir -2.31 -3.20 -4.17", "Ir -2.30 1.52 -4.17", "Ir 0.43 -3.21 -4.17", "Ir -3.67 -0.85 -4.17", "Ir 1.79 -0.85 -4.17", "Ir 0.42 1.52 -4.17", "Ir 3.13 1.51 -4.17"]}, "run_times": ["the ground state of a slab in VASP, in PBEsol and then RPBE and then r²SCAN (74 atoms): 1,617 s on 16 vCPUs (AMD EPYC).", "a core hole of a slab in VASP, in PBEsol and then RPBE and then r²SCAN, 4 runs (74 atoms): 2,036 to 2,615 s each on 16 vCPUs (AMD EPYC, Intel Xeon)."]}